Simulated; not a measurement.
{"formula": "Zn3ScGaO6", "space_group": "R3m", "property": "refractive index and optical absorption", "method": {"name": "r²SCAN by independent particles, moved to HSE06's gap, without excitons, local fields, phonons or spin–orbit coupling", "program": "dft", "known_error": "In our tests on 54 crystals with direct gaps over 1.2 eV, it missed the refractive index measured below the gap by 3% on average, while Abbe numbers were about a quarter too high, and absorption near the edge was often only half the measured."}, "notes": ["The onsets share the error of HSE06's gap. In our tests on 31 oxides and halides of Zn, Cd, Ga, In, Ge, Sn or Sb, HSE06's gap was nearly always narrower than the measured one, by 0.55 eV on average.", "The remaining notes are on the crystal's structure and ground state.", "The gap of an oxide of Zn, Cd, In or tetravalent Sn in r²SCAN is often half the real one."], "values": {"refractive_index_at_long_wavelengths": 1.91, "electronic_permittivity": 3.66, "refractive_index_at_589_nm": 1.96, "refractive_index_at_589_nm_by_polarisation": {"across c": 1.96, "along c": 1.94}, "birefringence_at_long_wavelengths": 0.018, "birefringence_at_589_nm": 0.02, "abbe_number": 27, "onset_of_direct_absorption_at_1_per_μm_eV": 3.43, "onset_above_band_gap_eV": 0.03, "onset_of_direct_absorption_at_10_per_μm_eV": 4.91, "direct_absorption_at_589_nm_per_μm": 0, "efficiency_of_an_ideal_solar_cell_0.5_μm_thick_by_direct_absorption_percent": 1.5}, "structure": {"cell": {"a": 3.256, "c": 41.267}, "sites": [["Zn", "3a", 0, 0, 0], ["Zn", "3a", 0, 0, 0.1263], ["Zn", "3a", 0, 0, 0.5225], ["Sc", "3a", 0, 0, 0.2613], ["Ga", "3a", 0, 0, 0.3965], ["O", "3a", 0, 0, 0.0633], ["O", "3a", 0, 0, 0.174], ["O", "3a", 0, 0, 0.3487], ["O", "3a", 0, 0, 0.4445], ["O", "3a", 0, 0, 0.57], ["O", "3a", 0, 0, 0.9527]], "relaxed_in": "r²SCAN", "starting_structure": "a calculated one, made by putting other elements into a structure from the Materials Project or the Crystallography Open Database and relaxing it with the learned potential PET-OMat"}, "ground_state": {"method": "r²SCAN", "program": "dft", "energy_above_hull_meV_per_atom": 24, "magnetic_order": "none"}, "notes_on_the_results": {"notes": ["Every transition is moved up by 1.27 eV, which makes the least direct gap 3.41 eV, as in HSE06. That is also its band gap.", "The transition across r²SCAN's least direct gap, at Γ, is allowed: its Kane energy 2|p|²/m is 2.06 eV, as a mean over polarisations (3.1 across c and 0.00 along c). That is summed over the 2 transitions within about 0.03 eV of the lowest.", "Some polarisation reaches 1 per μm at 3.42 eV, and at 3.76 eV all of them do, a spread of 0.34 eV. By axis, it is first reached at 3.42 eV across c and 3.76 eV along c.", "Up to 10 eV, the mean ε₂, smoothed, has a peak of 2.9 at 7.5 eV."]}, "run_times": {"this_property": ["HSE06 single point with band energies (11 atoms, 100 k-points, bands at 1 k-point): 30 s on 16 vCPUs (Intel Xeon).", "r²SCAN single point with independent-particle optics, 2 runs (11 atoms, 169 k-points): 19 s (1 k-point for the optics, 21 empty bands) and 2.3 min (35 empty bands) on 4 vCPUs (AMD EPYC).", "Together these used 18 vCPU-minutes."]}}